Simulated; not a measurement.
{"subject": "Diffusion of B along the Σ5 (210)[001] symmetric tilt boundary of Al (fcc)", "series": ["Solutes and the host's own atoms diffusing along the Σ5 (210)[001] symmetric tilt boundary of Al (fcc), in which the moving element changes", "Diffusion of B along grain boundaries of Al (fcc), in which the boundary changes", "Diffusion of B along the Σ5 (210)[001] symmetric tilt boundary of metals, in which the host changes"], "method": "Plane-wave PAW r²SCAN, at a cutoff of 300 eV, with no spin–orbit coupling, zero-point energy, tunnelling or entropy. The periodic cell has 160 sites and one defect, 8.9 Å from its images. Its size is fixed, as are the atoms at its second boundary, 14.8 Å away. The perfect crystal's cell has 108 sites, and meshes that are about as dense. A learned potential proposed the defect's forms and the hops between them, some of several atoms at once, within about 4.5 Å of the boundary. An optimiser of ours then relaxed on r²SCAN's forces the forms that might be lowest, and the forms and saddles of the lowest routes, aiming at 0.03 eV/Å, on 4 k-points and with a Gaussian smearing of 0.25 eV. Those runs had no spin. Hops in which atoms pass from site to site in a ring round the cell were left out. Each relaxed hop was traced from end to end, in steps that move no atom by more than about 1 Å, so a short one may have no points but its ends and its top. No frequencies were calculated. Each energy is a single point on 21 k-points, with a search for lower electronic states, extrapolated from a smearing of 0.15 eV. There the program solves a few k-points and interpolates to the rest, and the search's trials take a coarser mesh. The other methods are such single points on r²SCAN's deciding structures, on 21 k-points, scaled to their own volume of Al: PBEsol (300 eV, lengths × 1.0048) and RPBE (300 eV, lengths × 1.0177). Lengths, charges and moments are r²SCAN's. A route is a chain of hops that carries B on without end, at least partly along the named direction, and its migration barrier is its highest point over that defect's lowest form. Each activation energy counts from the lowest state in its own cell, so where the boundary binds the mover it can have a higher one than the crystal and still carry more. An activation energy adds the cost of forming that defect from the lowest state of B in the same cell, with the host's atoms taken from or given to the perfect crystal. B was made to travel only as an interstitial.", "known_errors": "In random cases without a gap, a second search, twice as hard and on another potential, changed the easiest direction's value by 0.03 eV on average (2% of the mean value), and by over 0.1 eV in 4 of 32, and the other direction's by 0.02 eV on average (1% of the mean value), and by over 0.1 eV in 3 of 32. In tests, mostly of metals' grain boundaries, a new search in a cell of about twice the area changed the easiest direction's value by 0.15 eV on average (8% of the mean value), and by over 0.1 eV in 7 of 12, and the other direction's by 0.13 eV on average (6% of the mean value), and by over 0.1 eV in 3 of 11. One ordered boundary or interface at 0 K isn't a real one, which is more disordered and has many routes.", "lab_check": "This sort missed its lab check, of activation energies in metals. Differences between guests in one metal were off by 0.41 eV, or 148% of their measured size. Differences between metals' self-diffusion were off by 0.50 eV, or 54% of their measured size. Most guests' measurements are of the triple product, which includes segregation, and were compared with the route's top over the guest in the perfect crystal. The median of three of our higher-energy boundaries stood for a polycrystal. Each was taken in its easiest direction, though a real polycrystal needs the harder ones too.", "clean_boundary": {"method": "r²SCAN", "crystal": "fcc", "sigma": 5, "disorientation_deg": 36.87, "energy_J_m2": 0.65, "excess_volume_A": 0.49, "work_of_separation_J_m2": 1.67, "roomiest_hole_radius_A": 2.34, "roomiest_hole_radius_in_the_bulk_A": 2.0, "repeat_in_coincidence_cells": 1, "found_by": "A search of 1,592 trials on interatomic potentials, ranked by the learned PET-MAD, varied the grains' slide, the boundary's number of atoms and its repeat, at the crystal's composition. r²SCAN relaxed the lowest candidates, and this is the lowest of those that ended soundly, or the simplest that ties with it."}, "in_the_perfect_crystal": [{"defect": "B on a site", "searched": {"PET-MAD": {"starts": 5, "forms": 1}, "r²SCAN": {"forms": 1}}, "forms": [{"form": "A", "B": {"neighbours_A": {"Al": [2.1, 2.1, 2.1, 2.1, 2.22]}, "next_atom_beyond_those_A": 3.39, "Voronoi_volume_A3": 13.4, "from_the_nearest_Al_site_A": 1.82}, "over_the_lowest_form_eV": {"r²SCAN": 0.0}}], "lowest_form_over_the_lowest_state_of_B_here_eV": {"r²SCAN": 0.62}}, {"defect": "B as an interstitial", "searched": {"PET-MAD": {"starts": 19, "forms": 1, "paths": 3}, "r²SCAN": {"forms": 1, "paths": 1}}, "forms": [{"form": "A", "B": {"neighbours_A": {"Al": [2.12, 2.12, 2.12, 2.12, 2.12, 2.12]}, "next_atom_beyond_those_A": 3.52, "Voronoi_volume_A3": 9.5}, "over_the_lowest_form_eV": {"r²SCAN": 0.0}}], "lowest_form_over_the_lowest_state_of_B_here_eV": {"r²SCAN": 0.0, "PBEsol": 0.0, "RPBE": 0.0}, "main_hops": [{"hop": 1, "between_forms": ["A", "A"], "atoms_that_move_A": [["B", 2.82]], "B_at_the_top": {"neighbours_A": {"Al": [1.97, 1.97, 2.31, 2.31, 2.31, 2.31]}, "next_atom_beyond_those_A": 3.18, "Voronoi_volume_A3": 10.5}, "top_over_its_two_ends_eV": {"r²SCAN": [1.02, 1.02]}, "top_over_the_lowest_form_eV": {"r²SCAN": 1.02}}], "lowest_route_in_any_direction": {"hops_in_a_repeat": 1, "repeat_A": 2.83, "highest_hop": 1, "migration_barrier_eV": {"r²SCAN": 1.02, "PBEsol": 0.89, "RPBE": 0.84}}}], "at_the_boundary": [{"defect": "B on a site", "searched": {"PET-MAD": {"starts": 21, "forms": 8}, "r²SCAN": {"forms": 2}}, "forms": [{"form": "A", "B": {"height_A": 1.78, "neighbours_A": {"Al": [2.24, 2.25, 2.32, 2.32, 2.37, 2.39, 2.39]}, "next_atom_beyond_those_A": 3.39, "Voronoi_volume_A3": 11.7, "from_the_nearest_Al_site_A": 0.52}, "over_the_lowest_form_eV": {"r²SCAN": 0.0}}], "lowest_form_over_the_lowest_state_of_B_here_eV": {"r²SCAN": 0.65, "PBEsol": 0.39, "RPBE": 0.47}}, {"defect": "B as an interstitial", "searched": {"PET-MAD": {"starts": 61, "forms": 25, "paths": 531}, "r²SCAN": {"forms": 5, "paths": 8, "further_tops_looked_at": 35}}, "forms": [{"form": "A", "B": {"height_A": 0.01, "neighbours_A": {"Al": [2.17, 2.17, 2.19, 2.19, 2.21, 2.22]}, "next_atom_beyond_those_A": 3.64, "Voronoi_volume_A3": 11.2}, "over_the_lowest_form_eV": {"r²SCAN": 0.0}}, {"form": "B", "B": {"height_A": 0.01, "neighbours_A": {"Al": [2.27, 2.27, 2.4, 2.4, 2.45, 2.46, 2.47, 2.75, 2.84]}, "next_atom_beyond_those_A": 3.4, "Voronoi_volume_A3": 11.9}, "over_the_lowest_form_eV": {"r²SCAN": 0.28}}, {"form": "C", "B": {"height_A": 1.74, "neighbours_A": {"Al": [2.13, 2.14, 2.14, 2.14, 2.15, 2.29]}, "next_atom_beyond_those_A": 3.36, "Voronoi_volume_A3": 10.3}, "over_the_lowest_form_eV": {"r²SCAN": 0.46}}, {"form": "D", "B": {"height_A": 0.14, "neighbours_A": {"Al": [2.1, 2.11, 2.13, 2.29, 2.34, 2.41]}, "next_atom_beyond_those_A": 3.13, "Voronoi_volume_A3": 11.7}, "over_the_lowest_form_eV": {"r²SCAN": 0.54}}, {"form": "E", "B": {"height_A": 0.96, "neighbours_A": {"Al": [2.15, 2.15, 2.19, 2.33, 2.39, 2.39, 2.56]}, "next_atom_beyond_those_A": 3.51, "Voronoi_volume_A3": 11.7}, "over_the_lowest_form_eV": {"r²SCAN": 0.79}}], "lowest_form_over_the_lowest_state_of_B_here_eV": {"r²SCAN": 0.0, "PBEsol": 0.0, "RPBE": 0.0}, "main_hops": [{"hop": 1, "between_forms": ["D", "D"], "atoms_that_move_A": [["B", 0.6]], "B_at_the_top": {"height_A": 0.14, "neighbours_A": {"Al": [2.1, 2.11, 2.13, 2.29, 2.34, 2.41]}, "next_atom_beyond_those_A": 3.13, "Voronoi_volume_A3": 11.7}, "top": "Its higher end, as no barrier was found between the two.", "top_over_its_two_ends_eV": {"r²SCAN": [0.0, 0.0]}, "top_over_the_lowest_form_eV": {"r²SCAN": 0.54}}, {"hop": 2, "between_forms": ["D", "B"], "atoms_that_move_A": [["B", 1.83]], "B_at_the_top": {"height_A": 0.14, "neighbours_A": {"Al": [2.1, 2.11, 2.13, 2.29, 2.34, 2.41]}, "next_atom_beyond_those_A": 3.13, "Voronoi_volume_A3": 11.7}, "top": "Its higher end, as no barrier was found between the two.", "top_over_its_two_ends_eV": {"r²SCAN": [0.0, 0.27]}, "top_over_the_lowest_form_eV": {"r²SCAN": 0.54}}, {"hop": 3, "between_forms": ["D", "C"], "atoms_that_move_A": [["B", 1.72]], "B_at_the_top": {"height_A": 1.21, "neighbours_A": {"Al": [2.11, 2.12, 2.17, 2.18, 2.33]}, "next_atom_beyond_those_A": 2.66, "Voronoi_volume_A3": 11.6}, "top_over_its_two_ends_eV": {"r²SCAN": [0.23, 0.31]}, "top_over_the_lowest_form_eV": {"r²SCAN": 0.77}}, {"hop": 4, "between_forms": ["E", "B"], "atoms_that_move_A": [["B", 1.6]], "B_at_the_top": {"height_A": 0.96, "neighbours_A": {"Al": [2.15, 2.15, 2.19, 2.33, 2.39, 2.39, 2.56]}, "next_atom_beyond_those_A": 3.51, "Voronoi_volume_A3": 11.7}, "top": "Its higher end, as no barrier was found between the two.", "top_over_its_two_ends_eV": {"r²SCAN": [0.0, 0.51]}, "top_over_the_lowest_form_eV": {"r²SCAN": 0.79}}, {"hop": 5, "between_forms": ["E", "C"], "atoms_that_move_A": [["B", 2.27]], "B_at_the_top": {"height_A": 1.22, "neighbours_A": {"Al": [2.06, 2.07, 2.19, 2.25, 2.33]}, "next_atom_beyond_those_A": 2.85, "Voronoi_volume_A3": 12.1}, "top_over_its_two_ends_eV": {"r²SCAN": [0.19, 0.51]}, "top_over_the_lowest_form_eV": {"r²SCAN": 0.98}}], "lowest_route_along_[001]": {"hops_in_a_repeat": 3, "repeat_A": {"[001]": 4.0, "[1-20]": 0.0}, "highest_hop": 2, "migration_barrier_eV": {"r²SCAN": 0.54, "PBEsol": 0.35, "RPBE": 0.36}}, "lowest_route_along_[1-20]": {"hops_in_a_repeat": 4, "repeat_A": {"[001]": 2.0, "[1-20]": 4.47}, "highest_hop": 5, "migration_barrier_eV": {"r²SCAN": 0.98, "PBEsol": 0.84, "RPBE": 0.8}}}], "result": {"in the perfect crystal": {"carried_in_r²SCAN_by": "B as an interstitial", "activation_energy_eV": {"r²SCAN": 1.02, "PBEsol": 0.89, "RPBE": 0.84}}, "along [001]": {"carried_in_r²SCAN_by": "B as an interstitial", "activation_energy_eV": {"r²SCAN": 0.54, "PBEsol": 0.35, "RPBE": 0.36}}, "along [1-20]": {"carried_in_r²SCAN_by": "B as an interstitial", "activation_energy_eV": {"r²SCAN": 0.98, "PBEsol": 0.84, "RPBE": 0.8}}, "segregation_energy_eV_negative_if_bound": {"r²SCAN": -1.06, "PBEsol": -0.78, "RPBE": -0.75}, "easiest_top_over_the_lowest_state_in_the_perfect_crystal_eV": {"r²SCAN": -0.51, "PBEsol": -0.43, "RPBE": -0.39}, "easiest_direction_less_the_perfect_crystal_eV": {"r²SCAN": -0.47, "PBEsol": -0.54, "RPBE": -0.48}, "agreement": "The methods agree on the sign. In r²SCAN, PBEsol and RPBE the activation energy is lower along the boundary. They span 0.07 eV, or 13% of the largest.", "with_the_segregation_energy_counted": {"about": "That difference plus the segregation energy is the change in the activation energy of the flux of B, while it's dilute and in equilibrium with the perfect crystal. A strongly bound one soon fills its sites, and then gains less.", "easiest_direction_less_the_perfect_crystal_eV": {"r²SCAN": -1.53, "PBEsol": -1.32, "RPBE": -1.23}, "agreement": "The methods agree on the sign. In r²SCAN, PBEsol and RPBE that flux has a lower activation energy along the boundary. They span 0.30 eV, or 20% of the largest."}, "log10_rates": {"about": "The common logarithm of (kT/h) exp(−E/kT), per second, with that activation energy as E. The prefactor is assumed, and entropies and correlation are left out, so it may be off by a few powers of ten.", "at_100_C": {"easiest direction": {"r²SCAN": 5.6, "PBEsol": 8.2, "RPBE": 8.0, "spread": 2.6}, "perfect crystal": {"r²SCAN": -0.9, "PBEsol": 0.9, "RPBE": 1.5, "spread": 2.4}}, "at_400_C": {"easiest direction": {"r²SCAN": 9.1, "PBEsol": 10.5, "RPBE": 10.5, "spread": 1.4}, "perfect crystal": {"r²SCAN": 5.5, "PBEsol": 6.5, "RPBE": 6.9, "spread": 1.4}}}}, "structures": {"of": "B as an interstitial, at the boundary, relaxed in r²SCAN", "cell_A": [[9.9866, 4.4662, 0.0], [0.0, 8.9323, 0.0], [0.0, 0.0, 29.5646]], "boundary_at_z_A": 14.78, "symbols": "Al Al Al Al Al Al Al Al Al Al Al Al Al Al Al Al Al Al Al Al Al Al Al Al Al Al Al Al Al Al Al Al Al Al Al Al Al Al Al Al Al Al Al Al Al Al Al Al Al Al Al Al Al Al Al Al Al Al Al Al Al Al Al Al Al Al Al Al Al Al Al Al Al Al Al Al Al Al Al Al Al Al Al Al Al Al Al Al Al Al Al Al Al Al Al Al Al Al Al Al Al Al Al Al Al Al Al Al Al Al Al Al Al Al Al Al Al Al Al Al Al Al Al Al Al Al Al Al Al Al Al Al Al Al Al Al Al Al Al Al Al Al Al Al Al Al Al Al Al Al Al Al Al Al Al Al Al Al Al Al B", "lowest_form_A": [[2.0, 0.94, 0.0], [2.0, 3.58, 1.27], [0.0, 1.78, 1.97], [0.0, 1.78, 27.6], [2.0, 3.58, 28.3], [4.0, 5.4, 0.0], [4.0, 8.05, 1.27], [2.0, 6.25, 1.97], [2.0, 6.25, 27.6], [4.0, 8.05, 28.3], [7.99, 5.4, 0.0], [7.99, 8.05, 1.27], [5.99, 6.25, 1.97], [5.99, 6.25, 27.6], [7.99, 8.05, 28.3], [5.99, 9.87, 0.0], [5.99, 12.52, 1.27], [4.0, 10.72, 1.97], [4.0, 10.72, 27.6], [5.99, 12.52, 28.3], [9.99, 9.87, 0.0], [9.99, 12.52, 1.27], [7.99, 10.72, 1.97], [7.99, 10.72, 27.6], [9.99, 12.52, 28.3], [2.0, 0.02, 2.9], [2.0, 2.67, 3.84], [-0.0, 0.9, 4.69], [0.0, 3.58, 5.59], [2.0, 1.78, 6.49], [0.0, -0.01, 7.38], [0.01, 2.67, 8.27], [2.0, 0.88, 9.19], [2.0, 3.56, 10.07], [0.01, 1.78, 10.94], [-0.01, 4.44, 11.82], [2.0, 2.68, 12.84], [-0.03, 0.82, 13.51], [-0.16, 3.38, 14.79], [-0.04, 0.82, 16.07], [2.0, 2.69, 16.74], [-0.01, 4.45, 17.75], [0.0, 1.79, 18.63], [2.0, 3.56, 19.5], [2.0, 0.88, 20.38], [0.0, 2.68, 21.29], [0.0, -0.0, 22.19], [2.0, 1.78, 23.08], [-0.0, 3.58, 23.98], [-0.0, 0.9, 24.87], [2.0, 2.66, 25.72], [2.0, 0.02, 26.66], [4.0, 4.49, 2.9], [3.99, 7.14, 3.84], [1.99, 5.36, 4.69], [2.0, 8.05, 5.59], [4.0, 6.25, 6.48], [2.0, 4.46, 7.38], [2.0, 7.15, 8.27], [4.0, 5.34, 9.16], [4.0, 8.02, 10.07], [2.0, 6.26, 10.9], [2.0, 8.9, 11.9], [4.02, 7.12, 12.8], [2.0, 5.45, 13.47], [2.0, 7.98, 14.79], [1.99, 5.46, 16.11], [4.02, 7.13, 16.78], [2.0, 8.91, 17.68], [2.0, 6.27, 18.68], [3.99, 8.03, 19.5], [3.99, 5.35, 20.41], [2.0, 7.15, 21.3], [2.0, 4.46, 22.19], [3.99, 6.24, 23.09], [1.99, 8.04, 23.98], [2.0, 5.36, 24.87], [3.99, 7.13, 25.73], [3.99, 4.48, 26.66], [7.99, 4.49, 2.9], [7.99, 7.13, 3.84], [5.99, 5.36, 4.69], [5.99, 8.04, 5.59], [7.99, 6.24, 6.48], [5.99, 4.46, 7.38], [5.99, 7.14, 8.27], [7.99, 5.33, 9.17], [8.0, 8.01, 10.06], [5.99, 6.24, 10.92], [6.01, 8.9, 11.86], [7.98, 7.11, 12.78], [5.98, 5.31, 13.51], [6.03, 7.94, 14.79], [5.97, 5.32, 16.06], [7.98, 7.12, 16.8], [6.01, 8.91, 17.72], [5.99, 6.26, 18.65], [7.99, 8.02, 19.52], [7.99, 5.34, 20.4], [5.99, 7.14, 21.3], [5.99, 4.46, 22.19], [7.99, 6.25, 23.08], [5.99, 8.04, 23.98], [5.99, 5.36, 24.88], [7.99, 7.13, 25.73], [7.99, 4.49, 26.66], [5.99, 8.96, 2.9], [5.99, 11.6, 3.84], [3.99, 9.83, 4.69], [3.99, 12.51, 5.59], [5.99, 10.71, 6.49], [3.99, 8.93, 7.38], [3.99, 11.6, 8.28], [5.99, 9.8, 9.17], [5.99, 12.48, 10.06], [3.99, 10.71, 10.94], [4.0, 13.37, 11.83], [6.0, 11.58, 12.77], [4.03, 9.74, 13.51], [4.16, 12.31, 14.78], [4.03, 9.75, 16.07], [6.0, 11.59, 16.8], [4.0, 13.39, 17.75], [3.99, 10.72, 18.63], [5.99, 12.49, 19.52], [5.99, 9.81, 20.4], [3.99, 11.6, 21.29], [3.99, 8.93, 22.19], [5.99, 10.71, 23.08], [3.99, 12.51, 23.98], [3.99, 9.83, 24.87], [5.99, 11.6, 25.73], [5.99, 8.95, 26.66], [9.99, 8.95, 2.9], [9.98, 11.6, 3.84], [7.99, 9.83, 4.69], [7.99, 12.51, 5.59], [9.99, 10.71, 6.48], [7.99, 8.93, 7.38], [8.0, 11.6, 8.27], [9.99, 9.81, 9.16], [9.99, 12.49, 10.07], [8.0, 10.71, 10.92], [7.98, 13.36, 11.86], [9.96, 11.59, 12.8], [8.01, 9.78, 13.51], [7.96, 12.41, 14.79], [8.0, 9.79, 16.06], [9.96, 11.6, 16.78], [7.97, 13.38, 17.72], [7.99, 10.72, 18.65], [9.99, 12.5, 19.5], [9.99, 9.82, 20.41], [8.0, 11.61, 21.3], [7.99, 8.93, 22.19], [9.98, 10.71, 23.09], [7.99, 12.51, 23.98], [7.99, 9.83, 24.87], [9.99, 11.6, 25.73], [9.98, 8.95, 26.67], [2.0, 3.74, 14.79]], "top_of_the_easiest_route_A": [[2.0, 0.94, 0.0], [2.0, 3.58, 1.27], [0.0, 1.78, 1.97], [0.0, 1.78, 27.6], [2.0, 3.58, 28.3], [4.0, 5.4, 0.0], [4.0, 8.05, 1.27], [2.0, 6.25, 1.97], [2.0, 6.25, 27.6], [4.0, 8.05, 28.3], [7.99, 5.4, 0.0], [7.99, 8.05, 1.27], [5.99, 6.25, 1.97], [5.99, 6.25, 27.6], [7.99, 8.05, 28.3], [5.99, 9.87, 0.0], [5.99, 12.52, 1.27], [4.0, 10.72, 1.97], [4.0, 10.72, 27.6], [5.99, 12.52, 28.3], [9.99, 9.87, 0.0], [9.99, 12.52, 1.27], [7.99, 10.72, 1.97], [7.99, 10.72, 27.6], [9.99, 12.52, 28.3], [2.0, 0.02, 2.9], [2.0, 2.66, 3.84], [0.01, 0.89, 4.7], [0.02, 3.56, 5.6], [2.02, 1.76, 6.5], [0.03, -0.03, 7.38], [0.03, 2.64, 8.28], [2.04, 0.84, 9.19], [2.03, 3.51, 10.11], [0.05, 1.75, 10.93], [0.04, 4.37, 11.85], [2.33, 2.6, 13.25], [0.08, 0.9, 13.51], [0.02, 3.51, 14.79], [-0.03, 0.89, 16.06], [1.99, 2.71, 16.75], [-0.03, 4.47, 17.73], [-0.02, 1.8, 18.64], [1.98, 3.58, 19.49], [1.99, 0.9, 20.39], [-0.01, 2.69, 21.28], [-0.01, 0.01, 22.19], [1.98, 1.8, 23.08], [-0.02, 3.59, 23.97], [-0.01, 0.9, 24.87], [1.99, 2.67, 25.72], [1.99, 0.02, 26.66], [4.0, 4.48, 2.9], [4.0, 7.13, 3.84], [2.0, 5.35, 4.7], [2.01, 8.03, 5.6], [4.01, 6.22, 6.49], [2.02, 4.43, 7.4], [2.02, 7.11, 8.28], [4.02, 5.3, 9.18], [4.03, 7.98, 10.08], [2.02, 6.22, 10.92], [2.03, 8.89, 11.87], [4.02, 6.96, 12.8], [1.91, 5.35, 13.49], [1.93, 7.94, 14.78], [1.88, 5.41, 16.09], [3.99, 7.1, 16.74], [1.94, 8.92, 17.73], [1.98, 6.27, 18.65], [3.98, 8.05, 19.49], [3.98, 5.37, 20.39], [1.98, 7.16, 21.29], [1.98, 4.47, 22.18], [3.98, 6.25, 23.07], [1.99, 8.05, 23.97], [1.99, 5.37, 24.87], [3.99, 7.14, 25.72], [3.99, 4.49, 26.66], [7.99, 4.48, 2.9], [8.0, 7.13, 3.84], [6.0, 5.35, 4.7], [6.0, 8.03, 5.6], [8.01, 6.22, 6.49], [6.01, 4.43, 7.4], [6.01, 7.11, 8.28], [8.03, 5.31, 9.18], [8.03, 7.98, 10.05], [6.03, 6.21, 10.91], [6.07, 8.86, 11.83], [8.07, 7.11, 12.78], [6.12, 5.36, 13.49], [6.13, 7.9, 14.77], [6.09, 5.42, 16.08], [8.03, 7.19, 16.8], [5.97, 8.95, 17.67], [5.97, 6.29, 18.64], [7.96, 8.05, 19.51], [7.97, 5.36, 20.39], [5.97, 7.16, 21.29], [5.98, 4.47, 22.17], [7.97, 6.26, 23.08], [5.98, 8.05, 23.97], [5.98, 5.37, 24.87], [7.98, 7.14, 25.72], [7.98, 4.49, 26.66], [5.99, 8.95, 2.9], [6.0, 11.59, 3.84], [4.0, 9.82, 4.7], [4.01, 12.49, 5.6], [6.01, 10.69, 6.5], [4.01, 8.9, 7.39], [4.02, 11.57, 8.3], [6.01, 9.78, 9.18], [6.03, 12.44, 10.12], [4.03, 10.66, 10.98], [4.02, 13.32, 11.86], [5.88, 11.53, 13.07], [3.87, 9.65, 16.08], [4.0, 13.26, 14.82], [4.09, 9.45, 13.48], [5.78, 11.6, 16.38], [3.99, 13.41, 17.69], [3.99, 10.75, 18.59], [5.97, 12.51, 19.46], [5.96, 9.83, 20.37], [3.98, 11.62, 21.27], [3.98, 8.94, 22.17], [5.97, 10.72, 23.07], [3.98, 12.52, 23.97], [3.98, 9.84, 24.87], [5.98, 11.6, 25.72], [5.99, 8.95, 26.66], [9.99, 8.95, 2.9], [9.99, 11.59, 3.84], [8.0, 9.82, 4.7], [8.0, 12.49, 5.6], [10.0, 10.69, 6.49], [8.01, 8.9, 7.39], [8.01, 11.58, 8.28], [10.0, 9.78, 9.17], [10.02, 12.46, 10.06], [8.01, 10.68, 10.94], [8.02, 13.31, 11.87], [9.99, 11.6, 12.78], [8.04, 9.78, 13.5], [8.06, 12.45, 14.77], [7.96, 9.85, 16.06], [9.94, 11.64, 16.8], [7.96, 13.37, 17.72], [7.94, 10.75, 18.63], [9.96, 12.51, 19.52], [9.96, 9.83, 20.4], [7.96, 11.62, 21.29], [7.97, 8.94, 22.18], [9.97, 10.72, 23.08], [7.97, 12.52, 23.97], [7.97, 9.84, 24.87], [9.98, 11.6, 25.72], [9.98, 8.95, 26.66], [4.26, 11.18, 14.65]]}, "run_times": ["search for forms and paths on the learned potential PET-MAD, 19 runs (108 to 161 atoms): 1 to 538 s each on 8 vCPUs (AMD EPYC 9755).", "search for forms and paths on the learned potential PET-MAD (161 atoms): 10,915 s on 16 vCPUs (AMD EPYC 9755).", "force constants on the learned potential PET-MAD, from which DFT's optimiser starts, 12 runs (160 to 161 atoms): 50 to 140 s each on 8 vCPUs (AMD EPYC 9755).", "r²SCAN relaxations of forms, paths and saddles in the DFT code, 18 runs (160 to 161 atoms): 8 to 175 s each on one H100.", "r²SCAN single point, with a search for lower electronic states, in the DFT code, 11 runs (108 to 161 atoms): 12 to 23 s each on one H100.", "PBEsol stresses of the perfect crystal, for its lattice, in the DFT code (1 atoms): 4 s on 16 vCPUs (AMD EPYC).", "PBEsol single point, with a search for lower electronic states, in the DFT code, 7 runs (108 to 161 atoms): 11 to 18 s each on one H100.", "RPBE stresses of the perfect crystal, for its lattice, in the DFT code (1 atoms): 4 s on 16 vCPUs (AMD EPYC).", "RPBE single point, with a search for lower electronic states, in the DFT code, 7 runs (108 to 161 atoms): 11 to 27 s each on one H100.", "r²SCAN single point, with a search for lower electronic states, in the DFT code (160 atoms): 15 s on one H200.", "PBEsol single point, with a search for lower electronic states, in the DFT code (160 atoms): 111 s on 16 vCPUs (AMD EPYC).", "RPBE single point, with a search for lower electronic states, in the DFT code (160 atoms): 113 s on 16 vCPUs (AMD EPYC).", "r²SCAN relaxations of forms, paths and saddles in the DFT code, 3 runs (108 to 109 atoms): 123 to 218 s each on 8 vCPUs (AMD EPYC 9755).", "r²SCAN single point, with a search for lower electronic states, in the DFT code (108 atoms): 95 s on 8 vCPUs (AMD EPYC).", "PBEsol single point, with a search for lower electronic states, in the DFT code (108 atoms): 39 s on 8 vCPUs (AMD EPYC).", "RPBE single point, with a search for lower electronic states, in the DFT code (108 atoms): 50 s on 8 vCPUs (AMD EPYC)."]}